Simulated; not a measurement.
{"formula": "PtSnS4", "space_group": "P2/m", "property": "Seebeck coefficient against doping and temperature", "of": {"carriers": "holes"}, "method": {"name": "Boltzmann equation at a constant relaxation time, on r²SCAN's bands with spin–orbit coupling and without rVV10", "program": "The DFT code and BoltzTraP2 26.3.1", "known_error": "In our only tests with gaps over 1 eV in r²SCAN, on three oxides and TiCoSb, whose gaps reach 2.2 eV, it fell short of all 14 measured coefficients, typically by a third."}, "notes": ["BoltzTraP2 interpolated the bands from 619 k-points that symmetry leaves distinct, and misses further points near the edges by about 1 meV.", "Each mass is that of one parabolic band with as many holes and the same conductivity or Seebeck coefficient. Those are of the holes alone, and count the undoped crystal's own among them.", "The values without an axis are for grains of all orientations side by side. In so low a symmetry the axes are the conductivity's principal ones, which are found anew at each doping and temperature.", "While one sign of carrier conducts, the coefficient depends on how the relaxation time changes with energy, and not on its length. The second set of values has scattering in proportion to the density of states, which in doped crystals missed measurements by more, nearly always falling short, and sometimes had the wrong sign.", "Doping only moves the Fermi level in the static crystal's bands, which is crude at 10²¹ per cm³. Phonon drag and polarons are left out, and whether the crystal can be so doped or so heated isn't calculated.", "The remaining notes are on the crystal's structure and ground state.", "The gap in r²SCAN+rVV10 is typically 20 to 30% too narrow, by our tests."], "caution": "Some of these results are doubtful; see the notes after them.", "values": {"net_doping_per_cm3": [1e+18, 1e+19, 1e+20, 1e+21], "seebeck_coefficient_microvolt_per_K": {"300 K": [573, 375, 183, 59], "600 K": [663, 465, 271, 114], "900 K": [687, 526, 331, 157]}, "seebeck_coefficient_with_scattering_by_density_of_states_microvolt_per_K": {"300 K": [540, 342, 150, 7], "600 K": [609, 411, 214, 44], "900 K": [625, 458, 262, 83]}, "seebeck_coefficient_by_axis_microvolt_per_K": {"best conducting": {"300 K": [562, 364, 171, 37], "600 K": [638, 440, 245, 81], "900 K": [670, 492, 296, 118]}, "second": {"300 K": [626, 428, 234, 98], "600 K": [735, 537, 341, 164], "900 K": [746, 591, 394, 202]}, "third": {"300 K": [593, 395, 199, 57], "600 K": [672, 473, 277, 110], "900 K": [626, 533, 338, 164]}}, "conductivity_over_relaxation_time_1e18_per_ohm_m_s": {"300 K": [0.029, 0.29, 2.8, 22], "600 K": [0.025, 0.25, 2.4, 20], "900 K": [0.022, 0.21, 2.1, 18]}, "conductivity_over_relaxation_time_by_axis_1e18_per_ohm_m_s": {"best conducting": {"300 K": [0.067, 0.66, 6.2, 36], "600 K": [0.05, 0.49, 4.7, 31], "900 K": [0.037, 0.36, 3.5, 25]}, "second": {"300 K": [0.011, 0.11, 1.2, 20], "600 K": [0.016, 0.16, 1.7, 21], "900 K": [0.02, 0.19, 1.9, 21]}, "third": {"300 K": [0.0091, 0.092, 0.94, 8.4], "600 K": [0.0088, 0.088, 0.88, 7.4], "900 K": [0.0083, 0.077, 0.76, 6.6]}}, "undoped_seebeck_coefficient_microvolt_per_K": {"600 K": -228, "900 K": -160}, "undoped_seebeck_coefficient_with_scattering_by_density_of_states_microvolt_per_K": {"600 K": -221, "900 K": -94}, "undoped_seebeck_coefficient_by_axis_microvolt_per_K": {"best conducting": {"600 K": 242, "900 K": 90}, "second": {"600 K": -468, "900 K": -188}, "third": {"600 K": -786, "900 K": -533}}, "undoped_conductivity_over_relaxation_time_1e18_per_ohm_m_s": {"600 K": 5.5e-05, "900 K": 0.0062}, "undoped_conductivity_over_relaxation_time_by_axis_1e18_per_ohm_m_s": {"best conducting": {"600 K": 7.6e-05, "900 K": 0.0078}, "second": {"600 K": 4.5e-05, "900 K": 0.0059}, "third": {"600 K": 4.5e-05, "900 K": 0.0048}}, "undoped_carriers_of_each_sign_per_cm3": {"600 K": 930000000000000.0, "900 K": 1.2e+17}, "fermi_level_below_the_valence_band_top_eV": {"300 K": [-0.12, -0.05, 0.02, 0.17], "600 K": [-0.28, -0.16, -0.04, 0.14], "900 K": [-0.47, -0.3, -0.11, 0.11]}, "conductivity_mass_in_electron_masses": {"300 K": [0.97, 0.98, 1.0, 1.3], "600 K": [1.1, 1.1, 1.2, 1.4], "900 K": [1.3, 1.3, 1.4, 1.6]}, "seebeck_mass_in_electron_masses": {"300 K": [1.9, 1.8, 1.8, 2.0], "600 K": [1.9, 1.9, 1.9, 2.1], "900 K": [2.0, 2.0, 2.0, 2.2]}, "highest_power_factor_over_relaxation_time_1e10_W_per_m_K2_s": {"300 K": 9.6, "600 K": 26, "900 K": 44}, "doping_at_that_power_factor_per_cm3": {"300 K": 1e+20, "600 K": 9e+20, "900 K": 1e+21}, "seebeck_coefficient_at_that_power_factor_microvolt_per_K": {"300 K": 160, "600 K": 121, "900 K": 157}, "gap_of_these_bands_eV": 1.27}, "structure": {"cell": {"a": 6.223, "b": 3.61, "c": 5.586, "beta": 90.84}, "sites": [["Pt", "1a", 0, 0, 0], ["Sn", "1e", 0.5, 0.5, 0], ["S", "2m", 0.3162, 0, 0.2512], ["S", "2n", 0.1447, 0.5, 0.7693]], "relaxed_in": "r²SCAN+rVV10", "starting_structure": "a calculated one from the Open Quantum Materials Database"}, "ground_state": {"method": "r²SCAN+rVV10", "program": "dft", "energy_above_hull_meV_per_atom": 7, "magnetic_order": "none"}, "notes_on_the_results": {"notes": ["The undoped crystal's own electrons and holes change the coefficient by 10 μV/K or more up to 10¹⁸ per cm³ at 900 K, and the second set's often at heavier doping and lower temperature too. Those values hang on the gap, and on giving electrons and holes the same relaxation time. r²SCAN usually makes a gap too narrow. HSE06 gives these bands a gap of 1.82 eV.", "The bands have a gap of 1.27 eV, against a gap of 1.24 eV without spin–orbit coupling.", "Within 0.3 eV of their top, the valence bands have maxima at Γ (one valley) and at Γ (one valley, 0.15 eV lower).", "The undoped values hang on the gap, and the coefficient above all on the assumption that electrons and holes have the same relaxation time. At 600 K they hold only for a perfect crystal, since a real one's defects can outnumber so few carriers. At 600 K the coefficient can be tens of μV/K off, since the sums count no state over 18 kT from the Fermi level. At 300 K the gap is too wide for the sums to give them.", "The highest power factor is sought among the dopings of 10¹⁷ to 10²¹ per cm³ that give the coefficient the carriers' own sign, and leave the Fermi level within 0.5 eV of the gap. At 900 K it is still rising at one of those limits.", "The remaining notes are on the crystal's structure and ground state.", "The crystal's relaxation moved far from the starting structure."]}, "run_times": {"this_property": ["r²SCAN single point, 2 runs (6 atoms): 6 s (72 k-points) and 11 s (288 k-points) on 4 vCPUs (AMD EPYC).", "r²SCAN single point with band energies, 2 runs (6 atoms, 72 k-points): 5 s (bands at 21 k-points) and 14 s (bands at 154 k-points) on 4 vCPUs (AMD EPYC).", "r²SCAN+SOC single point with band energies, 3 runs (6 atoms, 72 k-points): from 7 s (bands at 91 k-points) to 20 s (bands at 299 k-points) on 16 vCPUs, summing to 45 s.", "BoltzTraP2, band interpolation and Boltzmann transport (6 atoms, 8 bands, 619 irreducible k-points): 8 s on 4 vCPUs (AMD EPYC).", "BoltzTraP2, band interpolation and search for valleys (6 atoms, 8 bands, 619 irreducible k-points): 7 s on 4 vCPUs (AMD EPYC).", "Together these used 15 vCPU-minutes."]}}